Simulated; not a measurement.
{"formula": "C10H8CdCl4N2", "space_group": "P2_1/c", "property": "refractive index and optical absorption", "method": {"name": "r²SCAN+rVV10 by independent particles, moved to HSE06's gap, without excitons, local fields, phonons or spin–orbit coupling", "program": "dft", "known_error": "In our tests on 54 crystals with direct gaps over 1.2 eV, it missed the refractive index measured below the gap by 3% on average, while Abbe numbers were about a quarter too high, and absorption near the edge was often only half the measured."}, "notes": ["Local fields would lower the index and the absorption most for light polarised perpendicular to its chains.", "The onsets rest on HSE06's gap, which is too narrow in such halides, and leave out excitons, which lower a real edge and so take back part of that error. In our tests on five, that gap lay from 1.5 eV under the measured edge of absorption to 0.3 above it.", "Coordinates of k are in the reciprocal axes of the conventional cell.", "The remaining notes are on the crystal's structure and ground state.", "The gap in r²SCAN+rVV10 is typically 20 to 30% too narrow, by our tests."], "values": {"refractive_index_at_long_wavelengths": 1.8, "electronic_permittivity": 3.26, "refractive_index_at_589_nm": 1.84, "refractive_index_at_589_nm_by_polarisation": {"at 26° from a": 1.62, "along b": 1.92, "at 26° from c": 1.97}, "birefringence_at_long_wavelengths": 0.315, "birefringence_at_589_nm": 0.348, "abbe_number": 28, "onset_of_direct_absorption_at_1_per_μm_eV": 4.96, "onset_above_band_gap_eV": 0.27, "onset_of_direct_absorption_at_10_per_μm_eV": 5.05, "direct_absorption_at_589_nm_per_μm": 0, "efficiency_of_an_ideal_solar_cell_0.5_μm_thick_by_direct_absorption_percent": 0.0}, "structure": {"cell": {"a": 3.754, "b": 14.243, "c": 11.609, "beta": 90.28}, "sites": [["N", "4e", 0.0155, 0.1616, 0.9519], ["H", "4e", 0.0212, 0.075, 0.3717], ["H", "4e", 0.2316, 0.6936, 0.2624], ["H", "4e", 0.2244, 0.6365, 0.7049], ["H", "4e", 0.2575, 0.1985, 0.1055], ["Cd", "2a", 0, 0, 0], ["C", "4e", 0.0193, 0.1488, 0.3941], ["C", "4e", 0.1188, 0.7155, 0.1808], ["C", "4e", 0.1163, 0.6906, 0.6493], ["C", "4e", 0.1494, 0.2249, 0.0251], ["C", "4e", 0.1537, 0.18, 0.4988], ["Cl", "4e", 0.3242, 0.1021, 0.5991], ["Cl", "4e", 0.4999, 0.5297, 0.3441]], "relaxed_in": "r²SCAN+rVV10", "starting_structure": "a measured one from the Crystallography Open Database"}, "ground_state": {"method": "r²SCAN+rVV10", "program": "dft", "energy_above_hull_meV_per_atom": 296, "magnetic_order": "none"}, "notes_on_the_results": {"notes": ["Every transition is moved up by 0.92 eV, which makes the least direct gap 4.89 eV, as in HSE06. The band gap in HSE06 is 4.69 eV, and without phonons nothing is absorbed between the two.", "The transition across r²SCAN+rVV10's least direct gap, at the zone-boundary point k = (0.5, 0, 0), is weak: its Kane energy 2|p|²/m is 0.03 eV, as a mean over polarisations. Several states lie at each end, and the Kane energy is summed over those at one end. The first transition at that point whose mean Kane energy is 1 eV or more lies 0.28 eV higher.", "The polarisations' onsets lie close together: their spread, from where one reaches 1 per μm to where all do, is 0.05 eV.", "Up to 12 eV, the mean ε₂, smoothed, has peaks of 5.3 at 6.0 eV, 2.7 at 7.0 eV, 1.8 at 8.1 eV and 1.9 at 8.8 eV."]}, "run_times": {"this_property": ["HSE06 single point with band energies (50 atoms, 10 k-points, bands at 6 k-points): 61 s on 16 vCPUs (AMD EPYC).", "r²SCAN+rVV10 single point with independent-particle optics, 2 runs (50 atoms, 28 k-points): 27 s (1 k-point for the optics, 82 empty bands) and 11 min (138 empty bands) on 16 vCPUs (AMD EPYC).", "Together these used 3.3 vCPU-hours."]}}